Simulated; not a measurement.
{"formula": "ScZr2Sn", "space_group": "P4/mmm", "property": "orbital make-up of the electronic states", "method": {"name": "r²SCAN, with Löwdin's projections of the states", "program": "our DFT code", "known_error": "In our tests on 61 crystals, our DFT code and VASP agreed within 0.05 eV on a centre and 1 point on a share nine times in ten, but another choice of orbitals often changes a share by 10 to 60% of itself, and typically moves a centre by 0.1 eV, or by 0.3 for an early metal's d and 0.7 for a metal's p."}, "notes": ["Our DFT code projects the states on free atoms' orbitals, made orthogonal by Löwdin's method, and our own script averages over energy, so counts and shares are approximate.", "A shell's centre is the mean energy of the middle 80% of its filled states, over all its element's atoms, and its marks are the means around their 10% and 90% points. Its count includes its share of the bonds, so a formally empty shell has one too.", "Energies are from the Fermi level, and states are counted down to −17 eV. A shell may have gaps between its marks, so its centre is a mean and needn't be a level. Weight in a distant band can pull a mark far out, and the centre too.", "Densities of states are of both spins, and are converged to about 5%, except beside narrow peaks and in dips. Those at the Fermi level are averaged over about 0.1 eV, so beside a steep edge they take in its tail.", "The rest of the states lies in shells that aren't named, such as most elements' outer s, or in no orbital, as between the atoms. Most metals' empty p shells aren't projected on, so their neighbours' counts and shares take in part of that weight.", "The d shell of Sc is wide enough to take in part of the neighbours' states, so its weight in the filled states and at the Fermi level can be too high.", "These states are calculated without spin–orbit coupling, which would split Sn 5p."], "caution": "The crystal's structure or ground state is in some doubt; see the notes after the results.", "values": {"filled_shells": {"Sc 3d": {"electrons_per_atom": 1.8, "centre_eV": -1.35, "lower_mark_eV": -3.9, "upper_mark_eV": -0.2}, "Zr 4d": {"electrons_per_atom": 3.2, "centre_eV": -1.41, "lower_mark_eV": -3.7, "upper_mark_eV": -0.2}, "Sn 5s": {"electrons_per_atom": 1.3, "centre_eV": -8.08, "lower_mark_eV": -8.7, "upper_mark_eV": -6.5}, "Sn 5p": {"electrons_per_atom": 3.2, "centre_eV": -2.89, "lower_mark_eV": -4.2, "upper_mark_eV": -1.3}}, "states_at_the_fermi_level_per_eV_per_atom": 1.16, "mean_states_per_eV_per_atom_in_ranges_from_the_fermi_level": {"−1.5 to 0 eV": 0.92, "−0.3 to 0 eV": 1.08, "0 to 0.3 eV": 1.02, "0 to 1.5 eV": 0.86}, "shares_at_the_fermi_level_percent": {"Zr 4d": 59, "Sc 3d": 24, "Sn 5p": 7, "the rest": 10}, "states_at_the_fermi_level_per_eV_per_atom_of_its_element": {"Sc 3d": 1.09, "Zr 4d": 1.37, "Sn 5s": 0.015, "Sn 5p": 0.3}}, "structure": {"cell": {"a": 4.432, "c": 4.549}, "sites": [["Sc", "1a", 0, 0, 0], ["Zr", "2e", 0, 0.5, 0.5], ["Sn", "1c", 0.5, 0.5, 0]], "relaxed_in": "r²SCAN", "starting_structure": "a calculated one from the Alexandria database"}, "ground_state": {"method": "r²SCAN", "program": "our DFT code", "energy_above_hull_meV_per_atom": 72, "magnetic_order": "antiferromagnetic", "kind_of_order_is_decided_in_this_method": false}, "notes_on_the_results": {"notes": ["Within 1.5 eV of the Fermi level the density of states, per eV and atom and averaged over about 0.1 eV, is highest (1.40) at +0.80 eV. It stays above half of that from −1.08 to +1.08 eV. Within 1.5 eV of the Fermi level it is lowest (0.18) at +1.35 eV.", "The remaining notes are on the crystal's structure and ground state.", "Another structure of this formula, one from Alexandria in space group Cmcm, lies 62 meV per atom below the crystal.", "The magnetic order is undecided, since the lowest states are too close to rank with confidence. DFT often gives a metal weak moments that the real one lacks, so this one's may not be real."]}, "run_times": {"this_property": ["Our DFT code, r²SCAN single point with density of states (8 atoms, 256 k-points, 1,800-point k-mesh for the density of states, spin-polarised): 38 s on 16 vCPUs (Intel Xeon)."]}}